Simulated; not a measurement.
{"formula": "Ba2CaAs2", "space_group": "P2_1/c", "property": "infrared spectrum", "method": {"name": "r²SCAN+rVV10, from the harmonic vibrations at Γ and the Born charges, with the response to a field in r²SCAN", "program": "dft", "known_error": "In our tests of r²SCAN on 200 measured infrared and Raman lines of 41 crystals, half of the frequencies were within 1.6% and nine in ten within 7%, soft ones worst, but no intensity was compared with a measurement."}, "notes": ["By symmetry, the optical modes are 15Ag + 15Bg, seen in Raman spectra alone; and 14Au + 13Bu, seen in infrared spectra alone.", "Only a few kinds of bond are examined in naming a mode's motion, so it may also stretch others.", "The lines are at their harmonic, transverse frequencies. Stability away from Γ wasn't calculated. Intensities are areas, averaged over directions and for a mole of the formula as it's written. A relative one has the largest as 100, and is null where symmetry forbids the line. Brackets give the direction of the field that is absorbed. Only the main shares of the kinetic energy are given.", "The remaining notes are on the crystal's structure and ground state.", "The gap in r²SCAN+rVV10 is typically 20 to 30% too narrow, by our tests."], "caution": "Some of these results are doubtful; see the notes after them.", "structure": {"cell": {"a": 10.068, "b": 8.456, "c": 8.332, "beta": 97.47}, "sites": [["Ba", "4e", 0.0739, 0.2269, 0.0325], ["Ba", "4e", 0.3236, 0.6628, 0.9488], ["Ca", "4e", 0.376, 0.0947, 0.8499], ["As", "4e", 0.127, 0.563, 0.2397], ["As", "4e", 0.4034, 0.1077, 0.2012]], "relaxed_in": "r²SCAN+rVV10", "starting_structure": "a calculated one from the Alexandria database"}, "values": {"infrared_active_lines": 27, "strongest_line_cm-1": 209, "its_intensity_km_per_mol": 175, "total_intensity_km_per_mol": 1240, "highest_polar_longitudinal_frequency_cm-1": 251, "lines": [{"frequency_cm-1": 37, "symmetry": "Ag", "relative_intensity": null, "raman_active": true, "kinetic_energy": "Ba 64%, As 32%"}, {"frequency_cm-1": 43, "symmetry": "Au (∥ b)", "relative_intensity": 0, "raman_active": false, "kinetic_energy": "Ba 67%, As 29%"}, {"frequency_cm-1": 45, "symmetry": "Bu (⊥ b)", "relative_intensity": 15, "raman_active": false, "kinetic_energy": "Ba 77%, As 20%"}, {"frequency_cm-1": 49, "symmetry": "Bg", "relative_intensity": null, "raman_active": true, "kinetic_energy": "Ba 81%, As 18%"}, {"frequency_cm-1": 53, "symmetry": "Bu (⊥ b)", "relative_intensity": 2, "raman_active": false, "kinetic_energy": "Ba 86%"}, {"frequency_cm-1": 53, "symmetry": "Ag", "relative_intensity": null, "raman_active": true, "kinetic_energy": "Ba 84%"}, {"frequency_cm-1": 54, "symmetry": "Bg", "relative_intensity": null, "raman_active": true, "kinetic_energy": "Ba 58%, As 36%"}, {"frequency_cm-1": 55, "symmetry": "Au (∥ b)", "relative_intensity": 0, "raman_active": false, "kinetic_energy": "Ba 62%, As 30%"}, {"frequency_cm-1": 56, "symmetry": "Ag", "relative_intensity": null, "raman_active": true, "kinetic_energy": "Ba 85%"}, {"frequency_cm-1": 59, "symmetry": "Ag", "relative_intensity": null, "raman_active": true, "kinetic_energy": "Ba 86%"}, {"frequency_cm-1": 61, "symmetry": "Au (∥ b)", "relative_intensity": 3, "raman_active": false, "kinetic_energy": "Ba 80%, As 17%"}, {"frequency_cm-1": 62, "symmetry": "Bu (⊥ b)", "relative_intensity": 4, "raman_active": false, "kinetic_energy": "Ba 84%"}, {"frequency_cm-1": 70, "symmetry": "Au (∥ b)", "relative_intensity": 2, "raman_active": false, "kinetic_energy": "Ba 83%"}, {"frequency_cm-1": 70, "symmetry": "Bg", "relative_intensity": null, "raman_active": true, "kinetic_energy": "Ba 89%"}, {"frequency_cm-1": 73, "symmetry": "Bu (⊥ b)", "relative_intensity": 37, "raman_active": false, "kinetic_energy": "Ba 68%, As 27%"}, {"frequency_cm-1": 76, "symmetry": "Ag", "relative_intensity": null, "raman_active": true, "kinetic_energy": "Ba 85%"}, {"frequency_cm-1": 80, "symmetry": "Ag", "relative_intensity": null, "raman_active": true, "kinetic_energy": "As 59%, Ba 33%"}, {"frequency_cm-1": 82, "symmetry": "Bg", "relative_intensity": null, "raman_active": true, "kinetic_energy": "Ba 63%, As 32%"}, {"frequency_cm-1": 83, "symmetry": "Ag", "relative_intensity": null, "raman_active": true, "kinetic_energy": "Ba 70%, As 28%"}, {"frequency_cm-1": 85, "symmetry": "Bg", "relative_intensity": null, "raman_active": true, "kinetic_energy": "Ba 88%"}, {"frequency_cm-1": 86, "symmetry": "Au (∥ b)", "relative_intensity": 11, "raman_active": false, "kinetic_energy": "Ba 52%, As 35%"}, {"frequency_cm-1": 89, "symmetry": "Bg", "relative_intensity": null, "raman_active": true, "kinetic_energy": "Ba 52%, As 45%"}, {"frequency_cm-1": 89, "symmetry": "Bu (⊥ b)", "relative_intensity": 15, "raman_active": false, "kinetic_energy": "Ba 66%, As 26%"}, {"frequency_cm-1": 92, "symmetry": "Bu (⊥ b)", "relative_intensity": 65, "raman_active": false, "kinetic_energy": "As 48%, Ba 44%"}, {"frequency_cm-1": 93, "symmetry": "Au (∥ b)", "relative_intensity": 10, "raman_active": false, "kinetic_energy": "As 55%, Ba 36%"}, {"frequency_cm-1": 95, "symmetry": "Bg", "relative_intensity": null, "raman_active": true, "kinetic_energy": "Ba 74%, As 20%"}, {"frequency_cm-1": 99, "symmetry": "Au (∥ b)", "relative_intensity": 44, "raman_active": false, "kinetic_energy": "As 82%, Ba 17%"}, {"frequency_cm-1": 105, "symmetry": "Bg", "relative_intensity": null, "raman_active": true, "kinetic_energy": "As 68%, Ba 28%"}, {"frequency_cm-1": 107, "symmetry": "Au (∥ b)", "relative_intensity": 41, "raman_active": false, "kinetic_energy": "Ba 65%, As 33%"}, {"frequency_cm-1": 112, "symmetry": "Bg", "relative_intensity": null, "raman_active": true, "kinetic_energy": "As 64%, Ba 27%"}, {"frequency_cm-1": 113, "symmetry": "Ag", "relative_intensity": null, "raman_active": true, "kinetic_energy": "As 82%"}, {"frequency_cm-1": 114, "symmetry": "Ag", "relative_intensity": null, "raman_active": true, "kinetic_energy": "As 62%, Ba 32%"}, {"frequency_cm-1": 115, "symmetry": "Bu (⊥ b)", "relative_intensity": 88, "raman_active": false, "kinetic_energy": "As 78%, Ba 20%"}, {"frequency_cm-1": 120, "symmetry": "Ag", "relative_intensity": null, "raman_active": true, "kinetic_energy": "As 72%, Ba 15%"}, {"frequency_cm-1": 121, "symmetry": "Au (∥ b)", "relative_intensity": 15, "raman_active": false, "kinetic_energy": "As 77%, Ba 23%"}, {"frequency_cm-1": 123, "symmetry": "Bg", "relative_intensity": null, "raman_active": true, "kinetic_energy": "As 72%, Ba 22%"}, {"frequency_cm-1": 123, "symmetry": "Bu (⊥ b)", "relative_intensity": 29, "raman_active": false, "kinetic_energy": "As 90%"}, {"frequency_cm-1": 124, "symmetry": "Au (∥ b)", "relative_intensity": 0, "raman_active": false, "kinetic_energy": "As 61%, Ba 35%"}, {"frequency_cm-1": 124, "symmetry": "Ag", "relative_intensity": null, "raman_active": true, "kinetic_energy": "As 69%, Ba 31%"}, {"frequency_cm-1": 133, "symmetry": "Ag", "relative_intensity": null, "raman_active": true, "kinetic_energy": "As 80%"}, {"frequency_cm-1": 136, "symmetry": "Bu (⊥ b)", "relative_intensity": 10, "raman_active": false, "kinetic_energy": "As 73%, Ba 21%"}, {"frequency_cm-1": 144, "symmetry": "Bg", "relative_intensity": null, "raman_active": true, "kinetic_energy": "As 86%"}, {"frequency_cm-1": 144, "symmetry": "Au (∥ b)", "relative_intensity": 17, "raman_active": false, "kinetic_energy": "As 77%, Ba 16%"}, {"frequency_cm-1": 156, "symmetry": "Bu (⊥ b)", "relative_intensity": 34, "raman_active": false, "kinetic_energy": "As 83%"}, {"frequency_cm-1": 168, "symmetry": "Bg", "relative_intensity": null, "raman_active": true, "kinetic_energy": "As 91%", "motion": "stretches Ca–As"}, {"frequency_cm-1": 193, "symmetry": "Ag", "relative_intensity": null, "raman_active": true, "kinetic_energy": "Ca 81%, As 17%", "motion": "stretches Ca–As"}, {"frequency_cm-1": 194, "symmetry": "Bg", "relative_intensity": null, "raman_active": true, "kinetic_energy": "Ca 80%, As 18%", "motion": "stretches Ca–As"}, {"frequency_cm-1": 208, "symmetry": "Au (∥ b)", "relative_intensity": 0, "raman_active": false, "kinetic_energy": "Ca 83%", "motion": "stretches Ca–As"}, {"frequency_cm-1": 209, "symmetry": "Bu (⊥ b)", "relative_intensity": 100, "raman_active": false, "kinetic_energy": "Ca 78%, As 21%", "motion": "stretches Ca–As"}, {"frequency_cm-1": 219, "symmetry": "Bu (⊥ b)", "relative_intensity": 15, "raman_active": false, "kinetic_energy": "Ca 78%, As 19%", "motion": "stretches Ca–As"}, {"frequency_cm-1": 220, "symmetry": "Au (∥ b)", "relative_intensity": 1, "raman_active": false, "kinetic_energy": "Ca 82%, As 16%", "motion": "stretches Ca–As"}, {"frequency_cm-1": 231, "symmetry": "Ag", "relative_intensity": null, "raman_active": true, "kinetic_energy": "Ca 76%, As 22%", "motion": "stretches Ca–As"}, {"frequency_cm-1": 231, "symmetry": "Bg", "relative_intensity": null, "raman_active": true, "kinetic_energy": "Ca 76%, As 22%", "motion": "stretches Ca–As"}, {"frequency_cm-1": 233, "symmetry": "Bu (⊥ b)", "relative_intensity": 60, "raman_active": false, "kinetic_energy": "Ca 71%, As 28%", "motion": "stretches Ca–As"}, {"frequency_cm-1": 235, "symmetry": "Au (∥ b)", "relative_intensity": 88, "raman_active": false, "kinetic_energy": "Ca 70%, As 30%", "motion": "stretches Ca–As"}, {"frequency_cm-1": 236, "symmetry": "Bg", "relative_intensity": null, "raman_active": true, "kinetic_energy": "Ca 89%", "motion": "stretches Ca–As"}, {"frequency_cm-1": 248, "symmetry": "Ag", "relative_intensity": null, "raman_active": true, "kinetic_energy": "Ca 76%, As 24%", "motion": "stretches Ca–As"}]}, "ground_state": {"method": "r²SCAN+rVV10", "program": "dft", "energy_above_hull_meV_per_atom": 4, "magnetic_order": "none"}, "notes_on_the_results": {"notes": ["The second strongest line, at 235 cm⁻¹, is 88% as strong as the strongest, so a small error could make them change places.", "The Born charges, as means over directions and each element's atoms, are 2.38 for Ba, 1.63 for Ca and −3.20 for As."]}, "run_times": {"this_property": ["r²SCAN+rVV10 finite-difference Γ-point phonons with their ground state (20 atoms, 24 k-points): 2.2 min on 16 vCPUs (AMD EPYC).", "r²SCAN DFPT permittivity and Born charges with their ground state (20 atoms, 24 k-points, further k-points of its own for the field's response): 51 s on 16 vCPUs (Intel Xeon).", "Together these used 49 vCPU-minutes."]}}